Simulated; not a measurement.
{"formula": "Ti2V4Al3C3", "space_group": "C2/c", "property": "orbital make-up of the electronic states", "method": {"name": "r²SCAN, with Löwdin's projections of the states", "program": "our DFT code", "known_error": "In our tests on 61 crystals, our DFT code and VASP agreed within 0.05 eV on a centre and 1 point on a share nine times in ten, but another choice of orbitals often changes a share by 10 to 60% of itself, and typically moves a centre by 0.1 eV, or by 0.3 for an early metal's d and 0.7 for a metal's p."}, "notes": ["Our DFT code projects the states on free atoms' orbitals, made orthogonal by Löwdin's method, and our own script averages over energy, so counts and shares are approximate.", "A shell's centre is the mean energy of the middle 80% of its filled states, over all its element's atoms, and its marks are the means around their 10% and 90% points. Its count includes its share of the bonds, so a formally empty shell has one too.", "Energies are from the Fermi level, and states are counted down to −17 eV. A shell may have gaps between its marks, so its centre is a mean and needn't be a level. Weight in a distant band can pull a mark far out, and the centre too.", "Densities of states are of both spins, and are converged to about 5%, except beside narrow peaks and in dips. Those at the Fermi level are averaged over about 0.1 eV, so beside a steep edge they take in its tail.", "The rest of the states lies in shells that aren't named, such as most elements' outer s, or in no orbital, as between the atoms. Most metals' empty p shells aren't projected on, so their neighbours' counts and shares take in part of that weight."], "structure": {"cell": {"a": 8.804, "b": 5.082, "c": 13.621, "beta": 102.54}, "sites": [["Ti", "8f", 0.0508, 0.0821, 0.9075], ["V", "8f", 0.1109, 0.4131, 0.0824], ["V", "8f", 0.2241, 0.4183, 0.4176], ["Al", "4e", 0, 0.5538, 0.25], ["Al", "8f", 0.1816, 0.0976, 0.2509], ["C", "4c", 0.25, 0.25, 0], ["C", "8f", 0.0849, 0.2548, 0.4999]], "relaxed_in": "r²SCAN", "starting_structure": "a calculated one from the Open Quantum Materials Database"}, "values": {"filled_shells": {"Ti 3d": {"electrons_per_atom": 2.9, "centre_eV": -2.48, "lower_mark_eV": -6.7, "upper_mark_eV": -0.5}, "V 3d": {"electrons_per_atom": 3.9, "centre_eV": -2.5, "lower_mark_eV": -6.1, "upper_mark_eV": -0.5}, "Al 3p": {"electrons_per_atom": 2.4, "centre_eV": -3.19, "lower_mark_eV": -7.1, "upper_mark_eV": -1.2}, "C 2p": {"electrons_per_atom": 3.3, "centre_eV": -4.25, "lower_mark_eV": -5.8, "upper_mark_eV": -2.9}}, "states_at_the_fermi_level_per_eV_per_atom": 0.42, "mean_states_per_eV_per_atom_in_ranges_from_the_fermi_level": {"−1.5 to 0 eV": 0.49, "−0.3 to 0 eV": 0.41, "0 to 0.3 eV": 0.48, "0 to 1.5 eV": 0.6}, "shares_at_the_fermi_level_percent": {"V 3d": 66, "Ti 3d": 20, "Al 3p": 7, "C 2p": 3, "the rest": 4}, "states_at_the_fermi_level_per_eV_per_atom_of_its_element": {"Ti 3d": 0.51, "V 3d": 0.84, "Al 3p": 0.12, "C 2p": 0.047}}, "ground_state": {"method": "r²SCAN", "program": "our DFT code", "energy_above_hull_meV_per_atom": 0, "magnetic_order": "none"}, "notes_on_the_results": {"notes": ["Within 1.5 eV of the Fermi level the density of states, per eV and atom and averaged over about 0.1 eV, is highest (0.96) at +0.95 eV. It stays above half of that from +0.18 to +1.23 eV. Within 1.5 eV of the Fermi level it is lowest (0.36) at +1.40 eV."]}, "run_times": {"this_property": ["Our DFT code, r²SCAN single point with density of states (24 atoms, 8×8×8 k-mesh, 15×15×15 k-mesh for the density of states): 16 min on 16 vCPUs (AMD EPYC)."]}}